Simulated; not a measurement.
{"material": "amorphous SiO₂/largely crystalline HfO₂ with an oxide layer of 75% Sr and 25% Sc", "family": "dipole layers between amorphous silica and largely crystalline hafnia", "design": {"dopant": "Sc", "codopant": "Sr", "share": 75}, "added_cations_1e14_per_cm2": {"Sc": 1.81, "Sr": 5.44}, "method": "Learned potentials made this structure. NEP89 quenched the two films, and PET-MAD relaxed them, and then, with every mass set to 25 u, melted the middle of the stack at 5000 K, held it at 3200 K for 4.5 ps, cooled it to 1400 K in 9 ps and then to 100 K, and relaxed it. r²SCAN at 500 eV (PAW, Γ point, dipole correction) then relaxed it for up to 12 steps, towards 0.12 eV/Å. Atoms tagged 0 stayed where the potentials put them, and those tagged 2 moved as one body. The undoped stacks' and crystalline oxides' values were calculated beforehand in the DFT code, with the same PAW files. A threshold shift is the vacuum step of a blank, which is the same stack with a layer of HfO₂, less this stack's.", "check_against_measurements": "This method missed its check: for six elements, differences between mean shifts were 0.32 V off, where 0.25 was allowed and predicting no change gives 0.44. That supports a large change's direction, and not its size. The other quantities are unchecked. Measured with Sc alone, in other stacks: −0.05 V for a whole film of its oxide, with fixed charge taken out (Adachi et al., ECS Transactions 11(4), 157, 2007). Measured with Sr alone, in other stacks: the most negative of five caps of unknown dose (Kirsch et al., Applied Physics Letters, 2008), whose shifts were 0.25 to 0.6 V in size (Sivasubramani et al., VLSI Symposium 2007).", "limits": "There is no silicon channel, gate metal or fixed charge, and the layer was put at the interface by hand. The potentials have no explicit long-range electrostatics. PET-MAD's energies favour large dipoles more than r²SCAN's do, so it probably exaggerates differences between layers. The slab's free faces can set its gap. The melt's height is fixed by an assumed volume for each oxide, which the added thickness mostly repeats.", "note": "This is one small glass. Its step scatters from glass to glass by 0.6 to 1.2 V, depending on the layer, so only the mean of many is a prediction. A state's shares are as the DFT code divides it among the atoms, and another division would give other shares.", "zero_of_the_shifts": "The blank only adds HfO₂ to HfO₂, which should shift nothing, yet its vacuum step lies 0.26 ± 0.05 V from that of the stack with no layer, for an unknown cause. So the zero of these shifts is unsure by about that much, and those from the blank were mostly more negative than the measured ones.", "threshold_shift_of_all_cells_V": {"mean": -0.955, "standard_error": 0.077, "cells": 127, "mean_from_the_stack_with_no_layer": -0.691}, "r2SCAN": {"vacuum_step_hafnia_less_silica_eV": -0.61, "slab_gap_eV": 4.514, "highest_filled_state_shares": {"Si": 0.0, "O": 0.95, "Hf": 0.04, "Sr": 0.0, "Sc": 0.0}, "lowest_empty_state_shares": {"Si": 0.08, "O": 0.59, "Hf": 0.19, "Sr": 0.07, "Sc": 0.07}, "threshold_shift_V": -0.351, "largest_force_left_eV_per_angstrom": 0.083, "dopants": {"Sc": {"effective_coordination_number": 5.1, "oxygen_bond_angstrom": 2.086, "share_of_its_oxygens_on_Si": 0.36, "share_of_its_oxygens_on_Hf": 0.73}, "Sr": {"effective_coordination_number": 4.97, "oxygen_bond_angstrom": 2.515, "share_of_its_oxygens_on_Si": 0.56, "share_of_its_oxygens_on_Hf": 0.74}}, "Si_O_Si_bridges": 40, "oxygens_on_one_Si": 16, "O_O_bonds": 0}, "structure_from_the_learned_potentials": {"cell_angstrom": [10.5, 10.5, 29.0], "elements": "Si O Si O O Si Si O Si O O O O Si O Si O O O O Si O Si O O Si Si Si O O O O Si O O Si O O O Si O O O Si O Si O O O O O O O Si Si O O O O O O O Si Si Si O Si O O Si O O Hf Hf Hf Hf Hf O O O Hf Hf O Hf Hf O O O O O O Hf O O O O O O Hf Hf O Hf O O O O O O Hf O O O Hf O Hf O Hf Hf O O O O O Hf O Hf O O O O O Hf Hf O Hf Hf O O O O O O O O Sr Sr O Sc O O O Sc O Sr O Sr Sr O O O Sr", "tags": "11110010100100000000010111100001010100101010001010110011000111111111001122212222211122112112121211111212111212122212112122121212122112212111212211111111111111111", "positions_angstrom": [[7.899, 5.144, 8.855], [3.14, 0.718, 11.963], [9.19, 0.079, 14.365], [7.688, 8.819, 11.633], [0.617, 8.298, 5.764], [5.634, 7.336, 8.445], [6.629, 4.238, 14.909], [6.863, 6.361, 8.894], [7.499, 10.369, 11.735], [8.092, 10.269, 7.84], [0.619, 5.64, 5.9], [4.988, 7.838, 9.819], [3.835, 1.949, 5.274], [0.667, 4.243, 6.73], [4.625, 6.351, 7.619], [8.202, 0.136, 6.246], [4.425, 3.103, 7.515], [7.179, 9.641, 5.434], [0.771, 4.534, 8.328], [8.822, 2.155, 8.474], [4.677, 1.736, 8.354], [6.209, 5.833, 14.931], [8.435, 2.931, 7.108], [2.562, 8.97, 9.732], [8.769, 7.281, 16.487], [1.633, 6.294, 11.821], [2.526, 1.561, 10.668], [1.352, 7.004, 6.36], [7.817, 1.752, 6.123], [5.42, 7.312, 5.272], [9.778, 3.491, 6.408], [0.884, 7.375, 12.713], [3.579, 0.453, 5.917], [5.958, 0.415, 11.847], [2.006, 3.444, 6.297], [3.616, 8.167, 10.627], [9.753, 10.49, 5.766], [1.272, 7.04, 7.993], [3.077, 6.756, 11.189], [5.799, 8.831, 5.839], [4.221, 8.91, 11.945], [2.869, 7.014, 5.811], [5.388, 3.168, 15.448], [7.788, 0.97, 8.889], [6.238, 1.427, 8.678], [0.658, 9.84, 6.262], [7.813, 4.501, 10.309], [2.009, 0.063, 5.707], [9.286, 5.995, 8.598], [0.725, 9.852, 7.871], [8.071, 0.722, 10.451], [8.404, 0.565, 12.952], [3.978, 0.544, 7.495], [3.627, 3.347, 6.12], [3.989, 2.966, 16.274], [1.381, 0.724, 9.927], [5.976, 8.555, 7.432], [4.214, 4.76, 5.521], [7.401, 4.099, 7.631], [2.028, 4.978, 12.669], [2.189, 2.579, 13.954], [3.833, 1.862, 9.749], [1.466, 3.454, 12.812], [0.38, 5.984, 8.917], [4.526, 10.425, 12.4], [10.462, 8.988, 10.424], [1.058, 9.673, 9.487], [1.795, 2.835, 11.312], [4.566, 9.791, 5.356], [4.319, 6.324, 6.016], [8.439, 0.782, 15.608], [0.665, 6.018, 10.501], [6.956, 4.406, 22.196], [9.543, 2.652, 23.294], [4.293, 9.655, 23.287], [2.742, 4.747, 18.318], [9.545, 9.652, 23.292], [8.396, 0.906, 23.72], [5.547, 6.153, 21.711], [2.825, 6.155, 21.907], [1.709, 4.406, 22.198], [5.422, 2.639, 19.597], [6.803, 0.88, 20.038], [0.228, 2.713, 19.517], [9.542, 6.151, 23.294], [5.587, 4.408, 23.671], [9.394, 7.721, 19.519], [1.486, 4.459, 20.067], [0.336, 7.908, 23.66], [1.406, 7.951, 20.106], [4.22, 0.972, 19.863], [1.709, 7.906, 22.19], [1.478, 9.939, 17.962], [8.395, 4.406, 23.722], [4.076, 6.381, 18.253], [0.336, 4.401, 23.668], [7.883, 4.087, 15.994], [9.549, 0.94, 19.865], [2.432, 0.524, 14.426], [2.835, 0.865, 18.332], [1.537, 0.92, 20.036], [6.958, 7.9, 22.192], [6.79, 4.286, 19.99], [2.822, 2.658, 21.91], [6.869, 9.828, 18.004], [4.24, 9.824, 17.913], [6.995, 6.023, 18.115], [0.298, 2.648, 21.712], [5.485, 9.829, 19.499], [8.077, 6.151, 21.9], [4.252, 4.33, 19.718], [5.544, 2.664, 21.711], [6.96, 0.905, 22.192], [2.822, 9.656, 21.899], [0.26, 9.643, 19.538], [5.585, 0.907, 23.659], [8.273, 0.86, 18.368], [5.545, 6.003, 19.531], [8.396, 7.898, 23.72], [9.527, 4.583, 19.29], [8.072, 2.657, 21.906], [3.146, 7.909, 23.717], [9.391, 9.687, 17.964], [4.293, 2.657, 23.297], [6.321, 7.938, 19.9], [1.707, 0.905, 22.193], [4.316, 2.543, 17.834], [3.146, 0.904, 23.718], [10.407, 3.477, 13.178], [0.295, 9.656, 21.707], [5.587, 7.906, 23.663], [7.682, 7.342, 14.859], [7.947, 4.192, 18.085], [3.145, 4.409, 23.728], [4.294, 6.156, 23.296], [0.254, 6.263, 19.618], [5.545, 9.651, 21.704], [2.436, 9.254, 15.211], [1.278, 6.07, 17.913], [6.864, 2.478, 18.094], [0.302, 6.151, 21.713], [9.422, 2.536, 17.857], [0.336, 0.9, 23.666], [8.069, 9.653, 21.91], [0.416, 8.495, 16.224], [4.208, 7.798, 16.214], [4.436, 0.174, 13.971], [9.589, 8.084, 12.197], [0.273, 0.541, 14.434], [3.222, 1.483, 16.045], [6.954, 3.859, 13.387], [7.977, 8.016, 18.179], [6.289, 8.622, 15.24], [8.586, 2.939, 11.879], [9.202, 8.949, 14.223], [6.517, 5.942, 11.842], [5.973, 0.425, 15.853], [3.125, 4.308, 16.349], [8.383, 6.701, 13.058], [1.68, 2.724, 18.129], [10.284, 2.843, 15.558]]}, "structure_after_r2SCAN": {"cell_angstrom": [10.5, 10.5, 29.0], "elements": "Si O Si O O Si Si O Si O O O O Si O Si O O O O Si O Si O O Si Si Si O O O O Si O O Si O O O Si O O O Si O Si O O O O O O O Si Si O O O O O O O Si Si Si O Si O O Si O O Hf Hf Hf Hf Hf O O O Hf Hf O Hf Hf O O O O O O Hf O O O O O O Hf Hf O Hf O O O O O O Hf O O O Hf O Hf O Hf Hf O O O O O Hf O Hf O O O O O Hf Hf O Hf Hf O O O O O O O O Sr Sr O Sc O O O Sc O Sr O Sr Sr O O O Sr", "tags": "11110010100100000000010111100001010100101010001010110011000111111111001122212222211122112112121211111212111212122212112122121212122112212111212211111111111111111", "positions_angstrom": [[7.932, 5.171, 8.804], [3.106, 0.753, 11.922], [9.279, 0.234, 14.293], [7.724, 8.876, 11.666], [0.617, 8.298, 5.764], [5.634, 7.336, 8.445], [6.765, 4.338, 14.612], [6.863, 6.361, 8.894], [7.494, 10.422, 11.728], [8.092, 10.269, 7.84], [0.619, 5.64, 5.9], [5.029, 7.922, 9.791], [3.835, 1.949, 5.274], [0.667, 4.243, 6.73], [4.625, 6.351, 7.619], [8.202, 0.136, 6.246], [4.425, 3.103, 7.515], [7.179, 9.641, 5.434], [0.771, 4.534, 8.328], [8.822, 2.155, 8.474], [4.677, 1.736, 8.354], [6.34, 5.932, 14.54], [8.435, 2.931, 7.108], [2.626, 9.118, 9.648], [8.942, 7.316, 16.254], [1.66, 6.394, 11.716], [2.523, 1.622, 10.622], [1.352, 7.004, 6.36], [7.817, 1.752, 6.123], [5.42, 7.312, 5.272], [9.778, 3.491, 6.408], [1.014, 7.497, 12.654], [3.579, 0.453, 5.917], [5.933, 0.417, 11.676], [2.006, 3.444, 6.297], [3.625, 8.238, 10.535], [9.753, 10.49, 5.766], [1.272, 7.04, 7.993], [3.031, 6.817, 10.939], [5.799, 8.831, 5.839], [4.167, 8.938, 11.896], [2.869, 7.014, 5.811], [5.496, 3.319, 15.14], [7.788, 0.97, 8.889], [6.238, 1.427, 8.678], [0.658, 9.84, 6.262], [7.942, 4.527, 10.246], [2.009, 0.063, 5.707], [9.29, 6.035, 8.48], [0.725, 9.852, 7.871], [8.119, 0.724, 10.436], [8.313, 0.676, 12.966], [3.978, 0.544, 7.495], [3.627, 3.347, 6.12], [4.074, 3.159, 15.934], [1.354, 0.816, 9.887], [5.976, 8.555, 7.432], [4.214, 4.76, 5.521], [7.401, 4.099, 7.631], [2.174, 5.112, 12.542], [2.309, 2.746, 13.803], [3.861, 1.869, 9.748], [1.573, 3.616, 12.676], [0.363, 5.994, 8.893], [4.53, 10.451, 12.301], [10.523, 9.051, 10.395], [1.096, 9.749, 9.458], [1.843, 2.948, 11.192], [4.566, 9.791, 5.356], [4.319, 6.324, 6.016], [8.579, 0.899, 15.59], [0.587, 6.063, 10.486], [7.195, 4.609, 21.832], [9.782, 2.856, 22.931], [4.532, 9.858, 22.924], [2.962, 4.912, 17.974], [9.784, 9.855, 22.928], [8.635, 1.109, 23.356], [5.786, 6.357, 21.348], [3.064, 6.358, 21.543], [1.948, 4.609, 21.835], [5.605, 2.846, 19.25], [7.016, 1.081, 19.677], [0.388, 2.91, 19.17], [9.781, 6.354, 22.93], [5.826, 4.611, 23.307], [9.613, 7.895, 19.199], [1.709, 4.649, 19.691], [0.576, 8.111, 23.297], [1.644, 8.139, 19.735], [4.425, 1.188, 19.5], [1.948, 8.109, 21.827], [1.663, 10.124, 17.616], [8.634, 4.609, 23.359], [4.253, 6.548, 17.888], [0.575, 4.604, 23.305], [8.013, 4.258, 15.686], [9.768, 1.118, 19.448], [2.473, 0.662, 14.219], [2.999, 1.057, 18.002], [1.752, 1.123, 19.689], [7.197, 8.104, 21.829], [6.994, 4.484, 19.632], [3.061, 2.861, 21.547], [7.051, 9.999, 17.675], [4.432, 10.046, 17.564], [7.13, 6.203, 17.76], [0.537, 2.851, 21.349], [5.694, 10.046, 19.163], [8.316, 6.355, 21.537], [4.448, 4.554, 19.431], [5.783, 2.867, 21.348], [7.199, 1.109, 21.829], [3.061, 9.859, 21.536], [0.454, 9.82, 19.186], [5.824, 1.11, 23.296], [8.478, 1.023, 17.933], [5.722, 6.202, 19.186], [8.635, 8.101, 23.356], [9.717, 4.796, 18.954], [8.311, 2.86, 21.542], [3.385, 8.112, 23.354], [9.573, 9.803, 17.631], [4.532, 2.86, 22.933], [6.534, 8.135, 19.544], [1.946, 1.108, 21.829], [4.378, 2.903, 17.538], [3.385, 1.107, 23.355], [10.526, 3.7, 13.053], [0.534, 9.86, 21.343], [5.826, 8.109, 23.3], [7.813, 7.429, 14.674], [8.104, 4.376, 17.768], [3.384, 4.612, 23.364], [4.534, 6.359, 22.933], [0.476, 6.445, 19.268], [5.784, 9.854, 21.34], [2.449, 9.385, 14.914], [1.47, 6.244, 17.532], [6.99, 2.655, 17.721], [0.541, 6.354, 21.35], [9.551, 2.774, 17.546], [0.575, 1.104, 23.303], [8.308, 9.856, 21.547], [0.605, 8.411, 16.018], [4.295, 8.037, 15.916], [4.509, 0.238, 13.854], [9.703, 8.202, 12.142], [0.318, 0.801, 14.2], [3.375, 1.628, 15.804], [7.104, 3.882, 13.117], [8.143, 8.191, 17.896], [6.456, 8.746, 15.048], [8.804, 2.948, 11.722], [9.353, 9.104, 14.117], [6.68, 5.959, 11.779], [6.09, 0.595, 15.623], [3.18, 4.484, 15.949], [8.596, 6.762, 12.931], [1.763, 2.889, 17.727], [10.63, 3.145, 15.417]]}, "run_times": ["melt and quench of 2 cells with the learned potential PET-MAD, 64 runs (161 atoms): 1,983 to 5,101 s each on 4 vCPUs (AMD EPYC, Intel Xeon).", "r²SCAN relaxation, 127 runs (161 atoms): 94 to 748 s each on 16 vCPUs (AMD EPYC, Intel Xeon).", "HSE06 single point, 4 runs (161 atoms): 388 to 964 s each on 16 vCPUs (AMD EPYC, Intel Xeon)."]}